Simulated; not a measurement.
{"formula": "BaMgH4", "space_group": "Cmcm", "property": "surface energy and band edges", "of": {"face": "(0 1 0)", "termination": "2 H, with Ba at 0.71 Å beneath it as cut"}, "method": {"name": "r²SCAN on a slab, with HSE06 for the band edges that are marked so", "program": "dft", "known_error": "In our tests on ten faces, ionisation energies were on average 0.4 eV off in HSE06 and 0.8 in r²SCAN, and up to 1.1 and 1.7 too low (MgO), and seven faces' affinities 0.3 and 0.4 eV off on average, and up to 0.9 and 1.2; the surface energy is untested."}, "notes": ["The cut breaks 16.9 Ba–H (2.74 Å) bonds per nm², for the two new faces together.", "The slab is bare and stoichiometric. A learned potential (PET-OMat) chose its cut and starting positions, from which r²SCAN relaxed it, with its middle held. A reconstruction may have been missed.", "The remaining notes are on the crystal's structure and ground state.", "The gap in r²SCAN is typically 20 to 30% too narrow, by our tests."], "values": {"surface_energy_J_per_m2": 0.3, "ionisation_energy_eV": 4.97, "electron_affinity_eV": 2.15, "ionisation_energy_hse06_eV": 5.28, "electron_affinity_hse06_eV": 2.01, "gap_at_face_eV": 2.82, "tensile_surface_stress_averaged_over_directions_N_per_m": 0.3, "outer_atoms_move_out_from_slab_middle_A": {"H": -0.04}}, "structure": {"cell": {"a": 4.17, "b": 13.681, "c": 5.68}, "sites": [["Ba", "4c", 0, 0.3629, 0.25], ["Mg", "4c", 0, 0.0961, 0.25], ["H", "4a", 0, 0, 0], ["H", "4c", 0, 0.5836, 0.25], ["H", "8f", 0, 0.1891, 0.0083]], "relaxed_in": "r²SCAN", "starting_structure": "a calculated one from the Materials Project", "slab": {"atoms": 36, "thickness_A": 20.5, "surface_cell": {"a": 4.17, "b": 5.68, "gamma": 90.0}}}, "ground_state": {"method": "r²SCAN", "program": "dft", "energy_above_hull_meV_per_atom": 5, "magnetic_order": "none"}, "run_times": {"this_property": ["The learned potential PET-OMat, first guess at the structure, which DFT may not use (12 atoms): 8 s on 4 vCPUs (AMD EPYC).", "The learned potential PET-OMat, screening and relaxations of candidate slabs, 3 runs (at most 128 atoms): from 66 s (1 face) to 9.6 min (15 faces) on 16 vCPUs (AMD EPYC), summing to 12 min.", "r²SCAN relaxation in a fixed cell, 6 runs (cell with vacuum): from 7 s (36 atoms, 12 k-points, 3 steps) to 31 s (72 atoms, 8 k-points, 6 steps) on 16 vCPUs (AMD EPYC), summing to 1.9 min.", "r²SCAN single point, 8 runs: from 7 s (12 atoms, 80 k-points) to 23 s (36 atoms, 20 k-points, cell with vacuum) on 4 vCPUs (AMD EPYC), summing to 1.9 min.", "r²SCAN single point, 4 runs (cell with vacuum): from 15 s (60 atoms, 8 k-points) to 31 s (96 atoms, 8 k-points) on 16 vCPUs (AMD EPYC), summing to 86 s.", "r²SCAN single point with band energies, 3 runs (cell with vacuum): from 20 s (36 atoms, 20 k-points, bands at 33 k-points) to 64 s (96 atoms, 8 k-points, bands at 18 k-points) on 16 vCPUs (AMD EPYC), summing to 2.0 min.", "r²SCAN single point with band energies, 2 runs (12 atoms, bands at 1 k-point): 7 s (72 k-points) and 7 s (48 k-points) on 4 vCPUs (AMD EPYC).", "HSE06 single point with band energies (12 atoms, 72 k-points, bands at 3 k-points): 13 s on 16 vCPUs (AMD EPYC).", "HSE06 single point, 3 runs (cell with vacuum): from 11 s (24 atoms, 9 k-points) to 42 s (60 atoms, 3 k-points) on 16 vCPUs (AMD EPYC), summing to 76 s.", "Together these used 5.3 vCPU-hours.", "These runs were for 3 cuts of its faces together."]}}